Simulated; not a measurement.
{"formula": "Y2FeCo", "space_group": "Amm2", "property": "relaxed structure and formation energy", "method": {"name": "r²SCAN", "program": "dft", "known_error": "On magnetic metals in our tests, it missed measured formation enthalpies by 0.08 eV per atom and volumes by 2% on average. Its competing phases and elements may have used any of our builds. Put on one zero, their energies agreed within 0.13 meV per atom in nine of ten, but about one magnetic run in fifty ended in another state."}, "notes": ["A learned potential took the relaxation's first steps, and DFT finished it. No distortion of lower symmetry was looked for, except any that an order of spins or orbitals brings, so the crystal may be unstable against one.", "The hull is built from a list of measured and predicted phases of these elements, in the same method. Most of those were relaxed by a learned potential and then loosely by DFT, which in a few left the potential's cell as it was.", "In our tests the cohesive energies of 22 transition metals missed by 0.4 eV per atom on average, and a compound carries its elements' errors in proportion.", "The states at the Fermi level are averaged over about 0.1 eV.", "A label such as Y1 counts that element's sites, in the structure's order.", "The formation energy is relative to hcp Y (ferromagnetic in r²SCAN, unlike the real metal; the moments lower that metal by about 40 meV per Y atom), ferromagnetic bcc Fe and ferromagnetic fcc Co (lower in r²SCAN than its usual form).", "r²SCAN puts the magnetic metals Cr, Fe and Co too low in energy beside many of their compounds, so one that has been made can seem unstable, most of all where that element is among its competing phases. In our tests, the formation energies of CoSb, Co₂P, Zr₂Co, HfCo₂, FeGe, FeSi and Cr₃Si lay about 0.1 to 0.2 eV per atom above measured ones, but those of Pt's alloys with Cr or Fe (CrPt₃, FePt, FePt₃ and Fe₃Pt) lay about as far below.", "r²SCAN can give a metal moments that are too large, or that the real one lacks, and can choose the wrong order."], "caution": "Some of these results are doubtful; see the notes after them.", "values": {"formation_energy_eV_per_atom": 0.01, "energy_above_hull_meV_per_atom": 119, "cohesive_energy_eV_per_atom": 4.4, "band_gap_eV": 0.0, "states_at_fermi_level_per_eV_per_atom": 0.79, "unenhanced_sommerfeld_coefficient_mJ_per_K2_per_mol_of_atoms": 1.86, "density_g_per_cm3": 5.69, "volume_Å3_per_atom": 21.36, "magnetic_order": "antiferromagnetic", "kind_of_order_is_decided_in_this_method": true, "net_moment_μB_per_formula_unit": 0.0, "dimensions_of_bonding": 3, "is_polar": true, "nearest_neighbours_Å": {"Fe–Co": 2.27, "Y–Co": 2.97, "Y–Fe": 3.0}, "neighbours": {"Y1": "4 Co at 2.97 Å, 3 Fe (2 at 3.02 and 1 at 3.19 Å) and 8 Y (2 at 3.56, 4 at 3.65 and 2 at 3.74 Å)", "Y2": "4 Fe at 3.00 Å, 3 Co at 3.09 Å and 8 Y (2 at 3.56, 4 at 3.65 and 2 at 3.74 Å)", "Fe": "2 Co at 2.27 Å (111° apart) and 7 Y (4 at 3.00, 2 at 3.02 and 1 at 3.19 Å)", "Co": "2 Fe at 2.27 Å (111° apart) and 7 Y (4 at 2.97 and 3 at 3.09 Å)"}, "shortest_distances_of_other_pairs_Å": {"Fe–Fe": 3.74, "Co–Co": 3.74}, "lowest_mixture_of_other_formulas": [{"formula": "FeCo", "space_group": "Pm-3m", "share_of_atoms": 0.5, "formation_energy_eV_per_atom": -0.219, "structure_is_from": "the Materials Project"}, {"formula": "Y", "share_of_atoms": 0.5}], "energy_above_that_mixture_meV_per_atom": 119}, "structure": {"cell": {"a": 3.738, "b": 4.311, "c": 10.604}, "sites": [["Y", "2a", 0, 0, 0], ["Y", "2b", 0.5, 0, 0.2857], ["Fe", "2a", 0, 0, 0.6995], ["Co", "2b", 0.5, 0, 0.5773]], "relaxed_in": "r²SCAN", "before_relaxation": {"source": "a calculated one from the Alexandria database", "space_group": "Amm2", "cell": {"a": 3.856, "b": 4.192, "c": 10.225}, "sites": [["Y", "2a", 0, 0, 0], ["Y", "2b", 0.5, 0, 0.2908], ["Fe", "2a", 0, 0, 0.6993], ["Co", "2b", 0.5, 0, 0.5893]]}}, "notes_on_the_results": {"notes": ["Another structure of this formula, one from Alexandria in space group R3m, lies 29 meV per atom below the crystal. That structure has a formation energy of −0.020 eV per atom and 22.9 Å³ per atom, and is listed with 4 atoms in its primitive cell. On its own mesh of k-points, that structure's gap is zero in r²SCAN.", "In its magnetic order, a distortion strains the crystal by up to 0.5%, which is averaged out in the structure that is given."]}, "run_times": {"relaxation_and_ground_state": ["The learned potential PET-OMat, first guess at the structure, which DFT may not use (4 atoms): 7 s on 4 vCPUs (AMD EPYC).", "r²SCAN single point, 9 runs: from 6 s (4 atoms, 384 k-points, light settings) to 16 s (8 atoms, 192 k-points, spin-polarised, light settings) on 4 vCPUs (AMD EPYC), summing to 1.8 min.", "r²SCAN single point, 7 runs (8 atoms, spin-polarised): from 6 s (240 k-points, light settings) to 21 s (200 k-points, light settings) on 16 vCPUs, summing to 85 s.", "r²SCAN relaxation, 5 runs (spin-polarised): from 22 s (8 atoms, 252 k-points, 2 steps) to 49 s (4 atoms, 2,688 k-points, 5 steps) on 16 vCPUs (AMD EPYC), summing to 2.9 min.", "r²SCAN single point (4 atoms, 384 k-points, spin-polarised, light settings): 23 s on 4 vCPUs (AMD EPYC).", "r²SCAN single point with band energies (8 atoms, 486 k-points, bands at 326 k-points, spin-polarised): 34 s on 16 vCPUs (AMD EPYC).", "Together these used 87 vCPU-minutes."]}}